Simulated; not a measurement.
{"formula": "CoAl0.233Ga0.767", "space_group": "Pm-3m", "property": "random alloy", "of": {"alloy": "CoAl1-xGax", "x": 0.767}, "method": {"name": "r²SCAN on a special quasirandom cell of 60 atoms, at 0 K and without the entropy of mixing", "program": "The DFT code, and icet 4.0 for the arrangement", "known_error": "We have no test on such alloys, and in our tests on eight alloys of two metals, the mixing energy missed the measured or fitted one by 17 meV per atom on average, and by 48 in Cu–Au."}, "notes": ["The cell's spins were started in the antiferromagnetic order that was found for CoGa. No other start was tried, so a lower state may exist, and a real alloy's spins may be disordered. The mixing energy is taken from each end member's own lowest state, which for CoAl is antiferromagnetic.", "In our tests on metals, r²SCAN made strong magnets' moments 14% too large on average, and gave moments to many that have no magnetic order, which can also shift a mixing energy.", "The distances are means over each shared site's 8 nearest atoms.", "The formation energy is relative to ferromagnetic fcc Co (lower in r²SCAN than its usual form), α-Ga and fcc Al.", "r²SCAN puts the magnetic metals Cr, Fe and Co too low in energy beside many of their compounds, so one that has been made can seem unstable, most of all where that element is among its competing phases. In our tests, the formation energies of CoSb, Co₂P, Zr₂Co, HfCo₂, FeGe, FeSi and Cr₃Si lay about 0.1 to 0.2 eV per atom above measured ones, but those of Pt's alloys with Cr or Fe (CrPt₃, FePt, FePt₃ and Fe₃Pt) lay about as far below."], "structure": {"cell": {"a": 2.85}, "sites": [["Co", "1a", 0, 0, 0], [{"Al": 0.233, "Ga": 0.767}, "1b", 0.5, 0.5, 0.5]], "relaxed_in": "r²SCAN", "starting_structure": "one between the relaxed CoAl and CoGa, both begun in the structure of CoAl, which is a calculated one from the Materials Project"}, "values": {"mixing_energy_meV_per_atom": -1.0, "interaction_parameter_eV_per_shared_site": -0.011, "formation_energy_eV_per_atom": -0.271, "net_spin_moment_μB_per_atom": 0.0, "mean_sizes_of_spin_moments_in_atomic_spheres_μB": {"Co": 0.68}, "density_g_per_cm3": 8.52, "volume_Å3_per_atom": 11.57, "volume_above_vegards_law_percent": -0.1, "mean_nearest_neighbour_distances_Å": {"Co–Al": 2.47, "Co–Ga": 2.47}}, "ground_state": {"method": "r²SCAN", "program": "dft", "energy_above_hull_meV_per_atom": 1}, "notes_on_the_results": {"notes": ["The mixing energy takes the end members on the cell's own k-points, and would be −1.0 meV per atom with them on their usual meshes. In our tests on small cells of metals, the k-points left errors of up to 4 meV per atom in the mixing energy.", "The structure is the supercell's average, in CoAl's symmetry, and the atoms lie up to 0.03 Å from its sites. A learned potential took the relaxation's first steps, and DFT finished it."]}, "run_times": {"this_property": ["r²SCAN single point, 8 runs: from 2 s (2 atoms, 500 k-points, spin-polarised) to 9 s (4 atoms, 1,728 k-points, spin-polarised, light settings) on 4 vCPUs, summing to 44 s.", "r²SCAN relaxation, 5 runs (spin-polarised): from 8 s (2 atoms, 4,000 k-points, 6 steps) to 39 s (4 atoms, 5,488 k-points, 5 steps) on 4 vCPUs, summing to 82 s.", "r²SCAN single point with band energies (4 atoms, 5,488 k-points, bands at 405 k-points, spin-polarised): 30 s on 4 vCPUs (Intel Xeon Platinum 8259CL).", "The learned potential PET-OMat, first guess at the structure, which DFT may not use (2 atoms): 9 s on 4 vCPUs (AMD EPYC).", "r²SCAN single point, 8 runs: from 5 s (2 atoms, 500 k-points, spin-polarised) to 17 s (8 atoms, 864 k-points, spin-polarised, light settings) on 4 vCPUs (AMD EPYC), summing to 74 s.", "r²SCAN single point, 3 runs (spin-polarised): from 25 s (4 atoms, 2,250 k-points) to 7.5 min (60 atoms, 150 k-points) on 16 vCPUs (AMD EPYC), summing to 8.3 min.", "r²SCAN relaxation, 4 runs (spin-polarised): from 12 s (4 atoms, 784 k-points, 5 steps) to 17 s (2 atoms, 9,826 k-points, 4 steps) on 4 vCPUs (AMD EPYC), summing to 55 s.", "r²SCAN relaxation, 3 runs (spin-polarised): from 12 s (4 atoms, 4,320 k-points, 5 steps) to 5.2 min (60 atoms, 60 k-points, 4 steps) on 16 vCPUs (AMD EPYC), summing to 5.6 min.", "r²SCAN single point with band energies (4 atoms, 4,536 k-points, bands at 369 k-points, spin-polarised): 7 s on 16 vCPUs (AMD EPYC).", "The learned potential PET-OMat, relaxations of the shaken end members, with the choice of their supercell (60 atoms): 19 s on 4 vCPUs (AMD EPYC).", "icet and the learned potential PET-OMat, search for a special quasirandom structure, and its relaxation to start DFT from (60 atoms): 16 s on 4 vCPUs (AMD EPYC).", "Together these used 4.1 vCPU-hours.", "Its runs, timed or not, include those on its pure end members."]}}